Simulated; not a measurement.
{"formula": "SrCaMgGa", "space_group": "F-43m", "property": "Bader charges", "method": {"name": "r²SCAN, with Bader's analysis of the density", "program": "our DFT code", "known_error": "In our tests on over 100 crystals, our DFT code's and VASP's mean charges of an element differed by 0.01 e in the median, and by about 0.3 e at most, in perchlorates, where our DFT code's match a calculation with all the electrons."}, "notes": ["A Bader charge is not an oxidation state: in a salt it's usually smaller, and in an alloy it also counts how the atoms share the space.", "Our own script averages the atoms' charges, and gives any maximum of the density on a bond between two like atoms of a non-metal or metalloid to those atoms.", "Electrons between the atoms, as in an electride, count as an atom's unless the density has a maximum there."], "structure": {"cell": {"a": 7.788}, "sites": [["Sr", "4a", 0, 0, 0], ["Ca", "4b", 0.5, 0.5, 0.5], ["Mg", "4c", 0.25, 0.25, 0.25], ["Ga", "4d", 0.75, 0.75, 0.75]], "relaxed_in": "r²SCAN", "starting_structure": "a calculated one from the Alexandria database"}, "values": {"mean_charges_e": {"Sr": 1.18, "Ca": 1.27, "Mg": -0.53, "Ga": -1.92}, "mean_basin_volumes_Å3": {"Sr": 22.0, "Ca": 17.1, "Mg": 33.3, "Ga": 45.6}}, "ground_state": {"method": "r²SCAN", "program": "our DFT code", "energy_above_hull_meV_per_atom": 88, "magnetic_order": "none"}, "run_times": {"this_property": ["Our DFT code, r²SCAN single point with Bader charges (4 atoms, 12×12×12 k-mesh): 6 s on 4 vCPUs (AMD EPYC)."]}}